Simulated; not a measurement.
{"formula": "Rb2TiBr6", "space_group": "Fm-3m", "property": "surface energy and band edges", "of": {"face": "(1 1 1)", "termination": "RbBr3, with Ti at 1.46 Å beneath it as cut"}, "method": {"name": "r²SCAN+rVV10 on a slab, with HSE06 for the band edges that are marked so", "program": "dft", "known_error": "In our tests on ten faces, ionisation energies were on average 0.4 eV off in HSE06 and 0.8 in r²SCAN, and up to 1.1 and 1.7 too low (MgO), and seven faces' affinities 0.3 and 0.4 eV off on average, and up to 0.9 and 1.2; the surface energy is untested."}, "notes": ["The cut breaks 12.8 Rb–Br (3.68 Å) bonds per nm², for the two new faces together.", "The slab is bare and stoichiometric. A learned potential (PET-OMat) chose its cut and starting positions, from which r²SCAN+rVV10 relaxed it, with its middle held. A reconstruction may have been missed.", "The remaining notes are on the crystal's structure and ground state.", "The gap of a halide in r²SCAN+rVV10 is typically 25 to 35% too narrow, by our tests."], "values": {"surface_energy_J_per_m2": 0.16, "ionisation_energy_eV": 6.29, "electron_affinity_eV": 4.6, "ionisation_energy_hse06_eV": 6.74, "electron_affinity_hse06_eV": 4.14, "gap_at_face_eV": 1.69, "tensile_surface_stress_averaged_over_directions_N_per_m": 0.1, "outer_atoms_move_out_from_slab_middle_A": {"Br": 0.03, "Rb": -0.24}}, "structure": {"cell": {"a": 10.394}, "sites": [["Rb", "8c", 0.25, 0.25, 0.25], ["Ti", "4a", 0, 0, 0], ["Br", "24e", 0.2416, 0, 0]], "relaxed_in": "r²SCAN+rVV10", "starting_structure": "a calculated one from the Materials Cloud three-dimensional crystals database, as copied in the data set Massive Atomic Diversity", "slab": {"atoms": 36, "thickness_A": 24.0, "surface_cell": {"a": 7.35, "b": 7.35, "gamma": 120.0}}}, "ground_state": {"method": "r²SCAN+rVV10", "program": "dft", "energy_above_hull_meV_per_atom": 0, "magnetic_order": "none"}, "run_times": {"this_property": ["The learned potential PET-OMat, first guess at the structure, which DFT may not use (9 atoms): 9 s on 4 vCPUs (AMD EPYC).", "The learned potential PET-OMat, screening and relaxations of candidate slabs, 3 runs (at most 128 atoms): from 42 s (1 face) to 4.6 min (7 faces) on 16 vCPUs, summing to 6.4 min.", "r²SCAN+rVV10 relaxation in a fixed cell, 6 runs (cell with vacuum): from 12 s (36 atoms, 9 k-points, 2 steps) to 37 s (72 atoms, 3 k-points, 4 steps) on 16 vCPUs (AMD EPYC), summing to 2.3 min.", "r²SCAN+rVV10 single point, 6 runs: from 8 s (9 atoms, 36 k-points) to 32 s (27 atoms, 6 k-points, cell with vacuum) on 4 vCPUs (AMD EPYC), summing to 1.9 min.", "r²SCAN+rVV10 single point, 6 runs: from 7 s (9 atoms, 99 k-points) to 43 s (72 atoms, 9 k-points, cell with vacuum) on 16 vCPUs (AMD EPYC), summing to 1.9 min.", "r²SCAN+rVV10 single point with band energies, 3 runs (cell with vacuum): from 15 s (36 atoms, 9 k-points, bands at 7 k-points) to 84 s (72 atoms, 9 k-points, bands at 15 k-points) on 16 vCPUs (AMD EPYC), summing to 2.1 min.", "r²SCAN+rVV10 single point with band energies (9 atoms, 3×3×3 k-mesh, bands at 1 k-point): 9 s on 4 vCPUs (Intel Xeon).", "HSE06 single point with band energies (9 atoms, 3×3×3 k-mesh, bands at 1 k-point): 7 s on 16 vCPUs (AMD EPYC).", "HSE06 single point, 3 runs (cell with vacuum): from 22 s (27 atoms, 4 k-points) to 59 s (45 atoms, 2 k-points) on 16 vCPUs (AMD EPYC), summing to 2.2 min.", "Together these used 4.2 vCPU-hours.", "These runs were for 3 cuts of its faces together."]}}